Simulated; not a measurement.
{"formula": "Pd8Sn2S", "space_group": "Immm", "property": "optical response and colour of a metal", "method": {"name": "r²SCAN", "program": "dft", "known_error": "In our tests on 21 metals, its reflectance near 633 nm missed the measured one by 4 percentage points in the median, but by 19 to 28 in copper, TiN and AuAl₂, and in an earlier test by 38 in VN."}, "notes": ["The spectrum is that of independent particles, without local fields or spin–orbit coupling. The free electrons' damping isn't calculated, but taken as 0.1 eV. The transitions between bands are smeared by 0.1 eV, and their lifetimes, which would smooth peaks and dips, are left out.", "A reflectance is a flat surface's at normal incidence, and the colour is that of its mirror reflection in daylight. They and ε are means over polarisations. The film is free-standing and has that mean ε, and the sunlight is AM1.5G. The sphere is far smaller than the wavelength, and a value for a range is a mean over photon energy.", "The lowest plasmon is taken as the first energy at which ε₁ rises through zero with an ε₂ under 2, or under 5 if that zero is sharp."], "structure": {"cell": {"a": 4.554, "b": 5.681, "c": 13.662}, "sites": [["Pd", "4g", 0, 0.2441, 0], ["Pd", "4i", 0, 0, 0.1953], ["Pd", "8l", 0, 0.2458, 0.3694], ["Sn", "4j", 0.5, 0, 0.3197], ["S", "2b", 0, 0.5, 0.5]], "relaxed_in": "r²SCAN", "starting_structure": "a calculated one from the Alexandria database"}, "values": {"unscreened_plasma_energy_of_free_electrons_eV": 4.05, "least_unscreened_plasma_energy_over_polarisations_eV": 2.28, "polarisation_of_plasmon_and_onset": "along a", "lowest_plasmon_eV": null, "interband_onset_eV": null, "reflectance_percent": {"450 nm": 51, "550 nm": 57, "633 nm": 59, "650 nm": 59}, "permittivity_at_633_nm": {"ε1": -4.9, "ε2": 23}, "interband_ε2": {"0.5 eV": 40, "0.75 eV": 37, "1 eV": 33, "1.25 eV": 27, "1.5 eV": 24, "2 eV": 22, "3 eV": 9.1, "5 eV": 6.0}, "plasmonic_quality_−ε1/ε2_at_633_nm": 0.21, "colour_CIELAB": {"L*": 80, "a*": 0, "b*": 6, "C*": 6}, "sunlight_absorbed_by_an_opaque_piece_percent": 41, "daylight_through_a_10_nm_film_percent": 25, "width_of_hyperbolic_range_eV": 0.0, "absorption_of_a_small_sphere_in_water_um2_per_um3": {"400 to 700 nm": 20, "700 to 1350 nm": 5.3}, "mean_interband_ε2_from_800_to_2500_nm": 32}, "ground_state": {"method": "r²SCAN", "program": "dft", "energy_above_hull_meV_per_atom": 59, "magnetic_order": "none"}, "notes_on_the_results": {"notes": ["The free electrons' plasma energy is 4.05 eV (5.7 along a, 3.4 along b and 2.3 along c). The plasmon is given for light polarised along a, where the crystal conducts best. That polarisation's ε₁ first rises through zero at 2.92 eV, but with an ε₂ of 8.6 that is too damped to count as a plasmon. That polarisation has no plasmon up to 24 eV.", "For light polarised along a, the ε₂ of the transitions between bands is already over 1 at 0.3 eV, the lowest energy that is looked at, so no onset is given.", "At 633 nm, by axis, ε is −3.1 + 13i along a, −9.2 + 28i along b and −2.3 + 28i along c. Depending on the polarisation, it reflects 52% along a, 65% along b and 60% along c, a contrast of 13 points.", "The absorption of a small sphere of it in water has no strong, clear peak between 0.5 and 5 eV, but rises to 66 μm² per μm³ by 5 eV. The sphere's plasmon needs ε₁ near −3.5 and a small ε₂.", "From 0.35 eV to 1.87 eV, ε₁ is negative for one polarisation and positive for another, and that is the widest of several such stretches. But to count as hyperbolic it has to be larger in size than ε₂ in both, and no such range is 0.05 eV wide. Within that stretch it comes nearest at 0.84 eV, where ε is −45 + 34i along a, 8.1 + 36i along b and 23 + 41i along c.", "The remaining notes are on the crystal's structure and ground state.", "The crystal's relaxation began in space group C2/m with 11 atoms in the primitive cell, and ended within 0.03 Å of the higher symmetry of space group Immm."]}, "run_times": {"this_property": ["r²SCAN single point with independent-particle optics (11 atoms, 320 k-points, 80-point k-mesh for the optics, 185 bands, k·p interpolation between the k-points): 78 s on 16 vCPUs (Intel Xeon)."]}}